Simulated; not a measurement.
{"formula": "Rb3MgBr5", "space_group": "I4/mcm", "property": "relaxed structure and formation energy", "method": {"name": "r²SCAN+rVV10", "program": "dft"}, "notes": ["A learned potential took the relaxation's first steps, and DFT finished it. No distortion of lower symmetry was looked for, except any that an order of spins or orbitals brings, so the crystal may be unstable against one.", "The hull is built from a list of measured and predicted phases of these elements, in the same method. Most of those were relaxed by a learned potential and then loosely by DFT, which in a few left the potential's cell as it was.", "A label such as Rb1 counts that element's sites, in the structure's order.", "The formation energy is relative to bcc Rb, hcp Mg and solid Br₂.", "Our list of phases has no other structure of this formula, so none was compared.", "The gap of a halide in r²SCAN+rVV10 is typically 25 to 35% too narrow, by our tests."], "values": {"formation_energy_eV_per_atom": -1.905, "energy_above_hull_meV_per_atom": 10, "cohesive_energy_eV_per_atom": 3.21, "band_gap_eV": 4.35, "gap_is_direct": false, "least_direct_gap_eV": 4.49, "density_g_per_cm3": 3.64, "volume_Å3_per_atom": 34.49, "magnetic_order": "none", "dimensions_of_bonding": 3, "is_polar": false, "nearest_neighbours_Å": {"Mg–Br": 2.47, "Rb–Br": 3.35}, "neighbours": {"Rb1": "10 Br (8 at 3.75 and 2 at 3.80 Å)", "Rb2": "8 Br (2 at 3.35, 2 at 3.41 and 4 at 3.60 Å)", "Mg": "4 Br at 2.47 Å [MgBr₄ tetrahedron, angles 104 to 112°]", "Br1": "6 Rb (4 at 3.41 and 2 at 3.80 Å)", "Br2": "1 Mg at 2.47 Å and 5 Rb (1 at 3.35, 2 at 3.60 and 2 at 3.75 Å)"}, "shortest_distances_of_other_pairs_Å": {"Rb–Rb": 3.97}, "lowest_mixture_of_other_formulas": [{"formula": "Rb4MgBr6", "space_group": "R-3c", "share_of_atoms": 0.815, "formation_energy_eV_per_atom": -1.931, "structure_is_from": "Alexandria"}, {"formula": "RbMgBr3", "space_group": "P6_3/mmc", "share_of_atoms": 0.185, "formation_energy_eV_per_atom": -1.848, "structure_is_by_analogy": true}], "energy_above_that_mixture_meV_per_atom": 10}, "structure": {"cell": {"a": 9.033, "c": 15.218}, "sites": [["Rb", "4a", 0, 0, 0.25], ["Rb", "8h", 0.1553, 0.6553, 0], ["Mg", "4b", 0, 0.5, 0.25], ["Br", "4c", 0, 0, 0], ["Br", "16l", 0.1526, 0.6526, 0.3498]], "relaxed_in": "r²SCAN+rVV10", "before_relaxation": {"source": "a calculated one from the Alexandria database", "space_group": "I4/mcm", "cell": {"a": 9.428, "c": 15.531}, "sites": [["Rb", "4a", 0, 0, 0.25], ["Rb", "8h", 0.1629, 0.6629, 0], ["Mg", "4b", 0, 0.5, 0.25], ["Br", "4c", 0, 0, 0], ["Br", "16l", 0.1473, 0.6473, 0.3492]]}}, "notes_on_the_results": {"notes": ["The relaxed crystal is itself among the listed phases, one from Alexandria.", "No moments survive from a start with parallel spins.", "The band gap is indirect, from the zone-boundary point k = (0, 0, 1) to Γ. The least direct gap lies at Γ. Here k is in the reciprocal axes of the conventional cell."], "on_the_method": {"known_error": "On compounds with a large volume per atom in our tests, it missed measured formation enthalpies by 0.06 eV per atom and volumes by 1.7% on average. Its competing phases and elements may have used any of our builds. Put on one zero, their energies agreed within 0.13 meV per atom in nine of ten, but about one magnetic run in fifty ended in another state."}}, "run_times": {"relaxation_and_ground_state": ["The learned potential PET-MAD, first guess at the structure, which DFT may not use (18 atoms): 9 s on 4 vCPUs (AMD EPYC).", "r²SCAN+rVV10 single point, 2 runs (18 atoms): 17 s (75 k-points) and 21 s (16 k-points, spin-polarised) on 4 vCPUs (AMD EPYC).", "r²SCAN+rVV10 relaxation (18 atoms, 16 k-points, 5 steps): 8 s on 16 vCPUs (AMD EPYC).", "r²SCAN+rVV10 single point with band energies, 2 runs (18 atoms, 16 k-points): 8 s (bands at 37 k-points) and 9 s (bands at 12 k-points) on 16 vCPUs (AMD EPYC).", "r²SCAN+rVV10 single point with band energies (18 atoms, 16 k-points, bands at 6 k-points): 17 s on 4 vCPUs (AMD EPYC).", "Together these used 11 vCPU-minutes."]}}